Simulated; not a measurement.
{"formula": "PtTeSe4", "space_group": "C2/m", "property": "phonon spectrum", "method": {"name": "harmonic phonons by finite displacements in r²SCAN+rVV10", "program": "Our DFT code for the forces and phonopy 4.13 for the interpolation, with our own scripts for the force constants and sums", "known_error": "In our tests of r²SCAN, 11 of 136 crystals with a measured structure had an imaginary mode, and in 7 crystals whose lowest mode was at 20i to 73i cm⁻¹, VASP's lay within 9 cm⁻¹ of it."}, "notes": ["The force constants are from frozen waves at 6 distinct wavevectors, on a superlattice that is at least 7 Å across. The softest waves were calculated again with more k-points.", "The band gap in r²SCAN+rVV10 is too small for Born charges, so the LO–TO splitting is left out near Γ, and the top of each band of modes may be too low. So may the highest frequency, and any gap between the bands may be too wide or not be real.", "The zone's boundary is listed only where a wave doubles the cell.", "A negative frequency is an imaginary one.", "Wavevectors q are in the reciprocal axes of the conventional cell.", "The values leave out spin–orbit coupling.", "The remaining notes are on the crystal's structure and ground state.", "Without spin–orbit coupling, a narrow gap in r²SCAN+rVV10 of a compound of Sb, Te, Hg or Tl can be too wide as well as too narrow."], "caution": "Some of these results are doubtful; see the notes after them.", "structure": {"cell": {"a": 12.075, "b": 3.797, "c": 6.588, "beta": 101.02}, "sites": [["Pt", "2a", 0, 0, 0], ["Te", "2d", 0, 0.5, 0.5], ["Se", "4i", 0.1329, 0, 0.3474], ["Se", "4i", 0.3791, 0, 0.0923]], "relaxed_in": "r²SCAN+rVV10", "starting_structure": "a calculated one from the Open Quantum Materials Database"}, "values": {"has_imaginary_modes": true, "most_imaginary_frequency_cm-1": -11, "most_imaginary_at": "q = (1, 0, 1/2)", "highest_frequency_cm-1": 224, "optical_frequencies_at_gamma_cm-1": [72, 75, 92, 108, 143, 154, 154, 157, 161, 173, 184, 191, 195, 202, 223], "frequencies_at_zone_boundary_cm-1": {"q = (1, 0, 1/2)": [-11, 45, 46, 48, 65, 79, 85, 151, 153, 154, 170, 172, 184, 188, 198, 199, 210, 216], "q = (0, 0, 1/2)": [14, 43, 44, 47, 70, 82, 85, 153, 153, 154, 172, 175, 186, 186, 195, 200, 208, 213], "q = (1, 0, 0)": [19, 20, 39, 68, 79, 89, 117, 141, 150, 152, 157, 159, 174, 184, 192, 195, 204, 224], "q = (1/2, 1/2, 0)": [35, 74, 74, 89, 96, 103, 127, 145, 152, 160, 163, 168, 176, 182, 190, 190, 194, 197], "q = (1/2, 1/2, 1/2)": [57, 71, 80, 82, 104, 112, 141, 143, 146, 147, 152, 154, 168, 170, 188, 192, 200, 207]}, "dispersion_cm-1": {"(ζ, 0, 0)": {"ζ = 0": [0, 0, 0, 72, 75, 92, 108, 143, 154, 154, 157, 161, 173, 184, 191, 195, 202, 223], "ζ = 1/4*": [8, 8, 15, 73, 74, 92, 109, 143, 152, 154, 157, 161, 173, 184, 191, 195, 202, 223], "ζ = 1/2*": [14, 14, 28, 71, 75, 90, 112, 142, 151, 153, 157, 160, 173, 184, 193, 193, 203, 223], "ζ = 3/4*": [18, 19, 36, 69, 78, 89, 116, 141, 150, 152, 157, 159, 174, 184, 193, 194, 203, 224], "ζ = 1": [19, 20, 39, 68, 79, 89, 117, 141, 150, 152, 157, 159, 174, 184, 192, 195, 204, 224]}, "(0, ζ, 0)": {"ζ = 0": [0, 0, 0, 72, 75, 92, 108, 143, 154, 154, 157, 161, 173, 184, 191, 195, 202, 223], "ζ = 1/4*": [30, 45, 76, 92, 105, 107, 122, 123, 154, 157, 162, 162, 173, 177, 185, 195, 197, 207], "ζ = 1/2*": [34, 73, 76, 89, 96, 104, 127, 145, 152, 160, 163, 168, 176, 182, 189, 191, 194, 197], "ζ = 3/4*": [36, 51, 77, 94, 105, 110, 121, 127, 154, 155, 159, 162, 172, 174, 185, 197, 197, 208], "ζ = 1": [19, 20, 39, 68, 79, 89, 117, 141, 150, 152, 157, 159, 174, 184, 192, 195, 204, 224]}, "(0, 0, ζ)": {"ζ = 0": [0, 0, 0, 72, 75, 92, 108, 143, 154, 154, 157, 161, 173, 184, 191, 195, 202, 223], "ζ = 1/8*": [-11, 12, 21, 69, 72, 90, 107, 145, 151, 156, 156, 165, 174, 186, 191, 195, 203, 222], "ζ = 1/4*": [-17, 23, 40, 62, 65, 87, 103, 148, 150, 155, 161, 172, 177, 189, 193, 195, 207, 218], "ζ = 3/8*": [-10, 34, 53, 53, 60, 83, 94, 152, 152, 154, 167, 176, 181, 189, 194, 198, 209, 214], "ζ = 1/2": [14, 43, 44, 47, 70, 82, 85, 153, 153, 154, 172, 175, 186, 186, 195, 200, 208, 213]}}, "density_of_states": {"bin_width_cm-1": 20, "percent_of_modes": [1, 4, 6, 9, 8, 9, 5, 17, 16, 18, 8, 0], "percent_imaginary": 0.3}, "mean_frequency_cm-1": null, "zero_point_energy_meV_per_atom": null, "vibrational_entropy_J_per_K_mol_atoms": null, "isochoric_heat_capacity_J_per_K_mol_atoms": null}, "ground_state": {"method": "r²SCAN+rVV10", "program": "our DFT code", "energy_above_hull_meV_per_atom": 63, "magnetic_order": "none"}, "notes_on_the_results": {"notes": ["With so small a gap the electrons are smeared by 0.15 eV, as a metal's are, which can put some of them across it.", "There are imaginary modes at 1 of the 6 wavevectors that were calculated. The lowest calculated mode is 11i cm⁻¹ at q = (1, 0, 1/2). It has 63% of its kinetic energy on Se and 37% on Te. Te moves furthest. So the crystal would probably distort at 0 K, unless zero-point motion prevents it. Heat can make such a structure stable, which harmonic phonons can't show.", "The sums over the modes don't count as values, since they need every mode to be real. With every imaginary mode, which is 0.3% of all, taken as a real one of the same size, the sums over the zone give a mean frequency of 137 cm⁻¹, a zero-point energy of 25.4 meV per atom, and at 298 K an entropy of 38.8 and a heat capacity of 23.9 J/(K·mol of atoms).", "The dispersion's lines are in the reciprocal axes of the conventional cell, and run from Γ up to the wave that doubles the primitive cell. A point with * is interpolated, which is least sure for the lowest branches, and can make a real mode imaginary. On a superlattice under 10 Å across, a low mode with * can be off by half or more, as one was in our test of HfVGe. A mode with * that lies below the lowest calculated one may be the interpolation's own error. Without the LO–TO splitting, its longitudinal modes may be too low at ζ = 0, and any interpolated point is less sure.", "The remaining notes are on the crystal's structure and ground state.", "The crystal's relaxation began in space group P-1 with 6 atoms in the primitive cell, and ended within 0.03 Å of the higher symmetry of space group C2/m."]}, "run_times": {"this_property": ["Our DFT code, r²SCAN+rVV10 single point, 81 runs: from 9 s (6 atoms, 640 k-points) to 3.2 min (12 atoms, 320 k-points) on 16 vCPUs, summing to 62 min.", "phonopy, phonon spectrum and thermal properties from given force constants (6 atoms): 1 s on 4 vCPUs (Intel Xeon).", "phonopy, phonon density of states from given force constants (6 atoms): 1 s on 4 vCPUs (Intel Xeon).", "phonopy, phonon dispersion from given force constants (6 atoms): 1 s on 4 vCPUs (Intel Xeon).", "Together these used 16 vCPU-hours."]}}